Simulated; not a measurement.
{"film": "amorphous In–Ga–Zn oxide (In:Ga:Zn = 2:1:1)", "defect": "one H in an oxygen vacancy", "method": "Plane-wave PAW DFT in VASP 6.6.1, with the potentials In_d, Ga_d_GW, Zn, O and H, at 450 eV, in a periodic amorphous cell of about 72 metal atoms, made self-consistent at the one k-point (¼, ¼, ¼). Each run begins with a rough one in PBEsol, which in a charged cell gives a BRMIX warning, as it starts from neutral atoms. Every run is a single point at a structure that r²SCAN relaxed in our DFT code, in a cell that a learned potential had quenched. A defect's structure is a minimum from a search about one site. It needn't be the lowest there, nor its charge the stable one. The cell has one defect for about 100 O, and a uniform background cancels any charge. Its O are matched to the perfect film's by the least movement, which also names any vacant site, and a distance from the defect is from the nearest of that site and its H. r²SCAN and LAK are meta-GGAs, and HSE06 is a screened hybrid. A quadrupole coupling, as NMR sees it, is C_Q = eQV_zz/h, where V_zz is the largest principal value in size of the electric field gradient at the nucleus, with the atoms at rest and no spin. η is that tensor's asymmetry, from 0 to 1, and near 1 the sign of C_Q means little. Q is 2.85783 for ²H, −25.58 for ¹⁷O, 772 for ¹¹⁵In, 107 for ⁷¹Ga and 122 for ⁶⁷Zn, in mb (Pyykkö, Mol. Phys. 116, 1328, 2018), the last good to 8%. The cores are frozen, so their polarisation is left out. The atoms described are any H, any hydroxyl's O, the nearest metal to any H on metal and, where electrons are trapped, the nearby metal or pair of metals whose spheres gain most s electrons in r²SCAN. Beside an H, those must also match the metals that hold the electrons in our DFT code. If that leaves no O or no metal, the most changed one is added, which is that within 4 Å whose 1s level the defect moves most, up or down. In, Ga and Zn count as bonded to O within 2.65, 2.35 and 2.5 Å, and to H within 2.45, 2.2 and 2.25, and H to O within 1.3.", "film's_making": "The film is modelled by 8 cubic, periodic and stoichiometric cells of 171 atoms, with no surface and no hydrogen of their own. A learned potential cooled each from a melt, at 10 K/ps from 1,900 to 700 K, at no pressure. r²SCAN relaxed the cells to zero pressure, though a cube keeps a shear stress of about 1 GPa, and aged them: it put a vacancy (neutral, and +2) or a proton at each O, or a hydride beside each metal atom, relaxed, undid that and relaxed again, and kept any form that was over 0.04 eV lower with no O–O or metal–metal bond. A wider search can still find lower ones. A sputtered or ALD film isn't made so, and its structure may differ.", "known_errors": "Against PySCF's r²SCAN with all electrons in 11 small molecules, the gradients at In, Ga and Zn were on average 10 to 12% too small with the usual potentials, and 2 to 4% with semicore ones, which free the next s and p shells. With either they were about 4% too small at O, and 3% too large at H. In four cells of amorphous InGaZnO₄, semicore potentials raised In's by 10%, Ga's by 9% and Zn's by 4%. No value here is corrected for that. In five defects' cells with the usual potentials, a cutoff of 600 eV or four k-points moved an element's in r²SCAN by under 1% on average. No larger cell was tried, and no second code has repeated a film.", "lab_check": "Against seven measured couplings of Zn, Ga and O in crystalline oxides and hydroxides, r²SCAN's median miss was 20%, which misses our bar of 15%, LAK's 20% and HSE06's 18%. r²SCAN's were 20 to 26% too small at three Ga, 43% at the one Zn, and up to 17% too large at three O. With semicore potentials, which we tried afterwards, its median miss was 18%. We found none at In or H, or in a film.", "series": "Quadrupole couplings: single H atoms in oxygen vacancies in amorphous In–Ga–Zn oxide (In:Ga:Zn = 2:1:1)", "cell": {"name": "cell 7, site 90", "atoms_with_no_defect": "In36 Ga18 Zn18 O99", "side_Å": 13.11, "film's_density_g/cm³": 6.1}, "charge": "−1", "hydrogen_is": "H on metal", "metals_about_the_vacant_site_in_the_perfect_film": "InGa2", "atoms_within_4_Å_of_the_defect_or_described_below,_by_their_numbers_in_this_cell,_xyz_in_Å": "the vacant site: -0.13 -0.21 -0.40; H 170: 0.00 0.00 0.00; Ga 39: -1.31 -0.18 1.08; In 9: 1.02 1.35 -0.97; O 152: -1.21 2.04 -1.06; O 138: -2.76 -0.72 -0.01; O 162: -0.69 -1.39 2.23; Ga 40: 0.80 -2.46 -1.60; O 98: 1.00 -1.03 -2.74; O 73: -1.77 1.53 1.60; O 156: 1.24 -2.72 0.15; O 108: 2.70 1.25 0.45; Zn 62: -2.86 1.07 -1.13; O 96: -0.98 -2.86 -1.88; Zn 60: -2.61 -1.76 -1.85; O 163: 0.92 3.24 0.22; O 74: -2.65 -0.07 -2.65; Zn 56: 0.07 -3.13 1.88; In 16: -1.02 3.42 0.90; O 72: 2.70 1.21 -2.30; In 20: 2.92 0.16 2.35; O 102: 0.85 2.98 -2.56; In 19: 3.10 -2.33 0.97", "about_this_form": ["In r²SCAN this form's highest filled level lies over the conduction edge or within 0.3 eV of it, so in a larger cell the band may take its electrons.", "Its H is bonded as at charge +1, and metals nearby trap the two further electrons. Except in Ga-rich films with no In, such forms nearly always lie over their site's form at +1 in HSE06, even with the Fermi level at the conduction edge."], "nuclei": [{"nucleus": "²H of atom 170", "is": "an H on metal", "neighbours_(and_how_many_O_each_metal_has)": "Ga at 1.71 Å (3 O), In at 1.95 Å (5 O); nearest O at 2.60 and 2.72 Å", "C_Q_MHz": {"r²SCAN": 0.069, "LAK": 0.072, "HSE06": 0.072}, "η": {"r²SCAN": 0.16, "LAK": 0.16, "HSE06": 0.16}}, {"nucleus": "¹⁷O of atom 163", "is": "the most changed O within 4 Å", "neighbours_(and_how_many_O_each_metal_has)": "Zn at 1.92 Å (4 O), In at 2.06 Å (6 O), In at 2.13 Å (6 O), In at 2.23 Å (5 O)", "from_the_defect_Å": 3.37, "in_the_perfect_film": "Zn at 1.89 Å (4 O), In at 2.13 Å (6 O), In at 2.15 Å (6 O), In at 2.19 Å (5 O)", "moved_from_there_Å": 0.12, "in_the_perfect_film_in_r²SCAN": {"C_Q_MHz": 1.55, "η": 0.41}, "C_Q_MHz": {"r²SCAN": -1.67, "LAK": -1.56, "HSE06": -1.77}, "η": {"r²SCAN": 0.32, "LAK": 0.39, "HSE06": 0.32}}, {"nucleus": "⁷¹Ga of atom 39", "is": "the nearest metal to an H on metal", "neighbours": "O at 1.78, 1.84 and 1.89 Å; H at 1.71 Å; nearest metal Zn at 2.98 Å", "from_the_defect_Å": 1.71, "in_the_perfect_film": "O at 1.79, 1.86, 1.87 and 1.90 Å; nearest metal Zn at 2.97 Å", "moved_from_there_Å": 0.11, "in_the_perfect_film_in_r²SCAN": {"C_Q_MHz": -16.0, "η": 0.6}, "C_Q_MHz": {"r²SCAN": -23.3, "LAK": -23.4, "HSE06": -24.6}, "η": {"r²SCAN": 0.54, "LAK": 0.55, "HSE06": 0.55}}, {"nucleus": "¹¹⁵In of atom 19", "is": "a metal with a share of the trapped electrons", "neighbours": "O at 2.07, 2.10 and 2.11 Å; nearest metal In at 2.86 Å", "from_the_defect_Å": 4.0, "in_the_perfect_film": "O at 2.02, 2.04, 2.11, 2.16 and 2.45 Å; nearest metal Ga at 3.09 Å", "moved_from_there_Å": 1.08, "s_electrons_gained_in_r²SCAN": 0.13, "in_the_perfect_film_in_r²SCAN": {"C_Q_MHz": -234, "η": 0.38}, "C_Q_MHz": {"r²SCAN": 211, "LAK": 215, "HSE06": 223}, "η": {"r²SCAN": 0.74, "LAK": 0.6, "HSE06": 0.68}}, {"nucleus": "¹¹⁵In of atom 20", "is": "a metal with a share of the trapped electrons", "neighbours": "O at 2.11, 2.17, 2.20 and 2.21 Å; nearest metal In at 2.86 Å", "from_the_defect_Å": 3.76, "in_the_perfect_film": "O at 2.04, 2.08, 2.08 and 2.11 Å; nearest metal Zn at 3.35 Å", "moved_from_there_Å": 0.45, "s_electrons_gained_in_r²SCAN": 0.06, "in_the_perfect_film_in_r²SCAN": {"C_Q_MHz": 204, "η": 0.93}, "C_Q_MHz": {"r²SCAN": 249, "LAK": 251, "HSE06": 264}, "η": {"r²SCAN": 0.85, "LAK": 0.92, "HSE06": 0.89}}], "other_atoms_within_4_Å": {"columns": "the atom (and its neighbours), its distance from the defect in Å, C_Q in MHz in the perfect film in r²SCAN, the same here in r²SCAN, LAK and HSE06, and η here in r²SCAN", "rows": ["In 9 (5 O and 1 H, was 5 O) 1.95 -169 154 151 163 0.61", "O 152 (In2GaZn, was InGaZn) 2.58 2.92 2.43 2.26 2.51 0.18", "O 138 (Ga2Zn2) 2.71 -3.18 -3.57 -3.47 -3.67 0.59", "O 162 (InGaZn) 2.72 5.28 5.08 4.69 5.33 0.61", "Ga 40 (4 O) 2.72 18.5 -19.4 -19.6 -20.5 0.61", "O 98 (In2Ga) 2.72 -4.65 -4.12 -3.94 -4.26 0.27", "O 73 (In2Ga) 2.83 6.00 5.81 5.42 6.08 0.47", "O 156 (InGaZn) 2.91 6.09 5.29 4.94 5.57 0.65", "O 108 (In3Zn, was In3) 3.01 -4.88 2.46 2.29 2.65 0.36", "Zn 62 (4 O) 3.11 30.3 28.3 28.8 28.9 0.34", "O 96 (InGaZn2) 3.16 2.05 2.02 1.92 2.13 0.81", "Zn 60 (4 O) 3.27 -32.2 -30.4 -30.5 -32.2 0.74", "O 74 (GaZn2) 3.38 4.74 4.84 4.46 5.00 0.38", "Zn 56 (4 O) 3.66 -19.0 -23.1 -23.4 -23.7 0.73", "In 16 (6 O) 3.68 256 220 220 229 0.95", "O 72 (In3Zn) 3.69 2.61 2.77 2.58 2.94 0.54", "O 102 (In2GaZn) 3.97 1.19 1.80 1.73 1.80 0.09"]}, "run_times": ["r²SCAN ground state, with core levels and field gradients, in VASP, 2 runs (171 atoms): 644 to 697 s each on 16 vCPUs (Intel Xeon).", "LAK ground state, with core levels and field gradients, in VASP (171 atoms): 1,315 s on 16 vCPUs (AMD EPYC).", "HSE06 ground state, with core levels and field gradients, in VASP (171 atoms): 2,450 s on 16 vCPUs (AMD EPYC)."]}